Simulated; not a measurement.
{"subject": "A step of wet etching: the Hf–N bond of Hf(OH)₃–NHHf(OH)₃, attacked in water by water, with 3 further water molecules", "context": "The cluster is a free molecule that stands for one site of the oxidised surface of a nitride of Hf, with no lattice to hold it. A metal starts with at most four neighbours here, fewer than it has in many solids, and so may react far more easily than its film. Its levels include its uptake of water, which is taken to be fast, so they aren't like for like with a nonmetal's. It can take up only the case's own few waters, which it shares with any second metal, so it may still have too few. The etchant is met in rinses and every aqueous bath. Clusters and etchants are crossed systematically, so this needn't be a workable etch, and one step's rate isn't a film's etch rate.", "cluster_smiles": "[OH][Hf]([OH])([OH])[NH:2][Hf:1]([OH])([OH])[OH]", "etchant_smiles": "[OH2:3]", "numbered_atoms": "1 is the centre, 2 leaves it, and 3 or an atom like it attacks. Protons on N, O, S and halogens are free to move, so the names are of the starting forms.", "total_charge": 0, "method": {"search": "A learned potential (OrbMol-v2), with a correction for the solvent that we fitted to DFT, searched at random for the complexes, intermediates and saddles, with protons passing directly or by way of the other molecules. It kept only paths on which the named etchant breaks the named bond, though a water may bind the centre too, and which leave the cluster's other bonds whole. So an attack by another of the molecules, on another bond or on a capping group may be faster. It also left out structures with a further bridge to a metal, which can be much lower. Most of that search ran on a quicker network that we taught to copy the potential, which then refined the lowest. A second search tried more of the waters on each metal, and other ways of sharing them and their protons, at the minima and saddles of the likelier paths, and a third did so again at those that then seemed to decide the barrier. DFT converged those that seemed clearly lower, and ωB97M-V chose among them. B3LYP-D4 binds each of a metal's ligands about 10 kJ/mol more weakly than ωB97M-V. That, and its liking for H₃O⁺, were then allowed for in choosing those forms, the paths and the side wells. All structures are closed shells, so no path by way of radicals, or of the solid's own electrons and holes, was searched.", "structures_and_vibrations": "B3LYP-D4 in PySCF, in a C-PCM continuum of water with SMD's radii (but at least 2 Å for metals), then converged the lowest candidates, followed each saddle downhill to both its ends by relaxations in short steps, and gave the vibrations, by differences of its forces. Its basis is def2-SVP on H to F, and def2-TZVP on heavier atoms without the main groups' f functions, with diffuse functions on N, chalcogens and halogens. Every structure, vibration and energy here is from DFT or beyond. ", "energies": "Final energies are single points by PySCF, in the def2-TZVPD basis with density fitting, in SMD's continuum of water at 25 °C, with SMD18's radii for Br and I and at least 2 Å for each metal. Elements past Kr have def2's scalar-relativistic core potentials, and there is no other relativity, no spin–orbit coupling and no counterpoise correction. The second continuum is C-PCM, with 1.2 times the van der Waals radii (1.32 Å for H, and at least 2.4 Å for metals) and no surface tensions. The values in a vacuum are on the same structures. There most ions with two or more negative charges don't bind their last electrons, which only the basis holds in. CCSD(T) is a composite estimate of its basis limit in a vacuum, with ωB97M-V's solvation energy added: Hartree–Fock in quadruple zeta, MP2's correlation extrapolated from triple and quadruple zeta (both by PySCF), and Psi4's DLPNO-CCSD(T) less its local MP2 in triple zeta, with its normal cut-offs, but for a tight one on pairs and looser ones on triples. The bases are jun-cc-pV(n+d)Z for H, B to F and Al to Cl, cc-pwCVnZ for the d block, and aug-cc-pwCVnZ less its highest diffuse shell for the heavier p block, with core potentials from Cu on. The d block's outer cores and the heavier p block's d shells are correlated, and other cores are frozen. On 14 small reactions of ours, the local approximation was 0.014 eV (0.6% of their mean size) from canonical CCSD(T) on average, and at most 0.04 eV (3%), and bound every complex a little too weakly.", "charges_and_bond_orders": "Charges, Wiberg's bond orders (both in intrinsic atomic orbitals) and frontier levels are ωB97M-V's in SMD. Atoms are numbered by their lines in that point's own structure, and angles are in degrees.", "free_energies": "A free energy adds to each method's energy the zero-point and thermal terms of a rigid rotor and harmonic oscillator, with Grimme's free-rotor entropy for soft modes, at 1 mol/L. Each state is the lowest arrangement that was found for it, with no symmetry number or entropy of conformers, so values are for one bond. Changes of conformer and of hydrogen bonds, the moves of protons away from an intermediate's centre or within the reactants' and products' complexes, and a metal's uptake of water are all taken to be fast.", "barriers_and_rates": "The barrier is the largest rise in free energy along the path, from the separate reactants, their complex, or any intermediate that is reached before that rise's top. B3LYP-D4, with estimated thermal terms, judges which minima off the path are so reached. But where such a minimum seemed deep enough to raise the barrier, and its way in lay within about 30 kJ/mol of that top, ωB97M-V at 25 °C settles it for all methods. Every method's barrier is along the path that is lowest by ωB97M-V, which needn't be its own lowest. Rates are Eyring's, with no tunnelling or recrossing. The continuum is that of pure water at 25 °C at every temperature, which is a rough stand-in for a hot or concentrated bath, and its own entropy is counted in the energy. Bringing molecules together costs a gas's entropy here, so a barrier from the separate reactants probably grows too fast with temperature, by roughly 15 kJ/mol in 100 K, and these rates give no reliable activation energy."}, "known_errors": "These calculations missed their check against measurements, in every method. On 31 measured rates of molecules in water, ωB97M-V's barriers are 13 kJ/mol (17%) off on average, which is over a hundredfold in rate. It orders 49 of 53 clearly different pairs of molecules' rates rightly, but its differences are about as far off as the measured ones are large. Against 19 etch rates of Si, Ge and their compounds, each taken as one site's barrier, it's 27 kJ/mol (30%) off, and orders only 16 of 21 clear pairs rightly, so it doesn't predict selectivities. Its 22 activation energies are 30 kJ/mol (51%) too low on average. No molecule tested an oxidation, fluoride's attack on Si, or any bond of Si or Ge but Si–O, and nothing tested HfO₂, ZrO₂, a low-k film or any III–V compound but AlN. For metals, ωB97M-V's barriers are 15 kJ/mol (29%) too low on average for eight exchanges on dissolved Al and Ga. Against nine etch rates of metals' oxides they are 44 (54%) too low, and order only 8 of 14 clear pairs rightly. In our own tests, three new searches in place of the one, with an earlier and less thorough way of following them up, moved 102 barriers by 4 kJ/mol (6%) on average, 13 of them by over 10, and by at most 26. Converging and vibrating the structures again in a triple-zeta basis on every atom moved 21 smaller cases' barriers by 1.2 kJ/mol (1.4%) on average, and by at most 4. The forces leave out the grid's response. Adding it, on a finer grid, moved 34 structures' free energies by 0.3 kJ/mol on average (0.4% of a typical barrier), and by at most 3.", "separate_reactants": {"about": "The zero of every level is the cluster alone at 1 mol/L, and the etchant together with its waters at 13.8 mol/L, which is pure water's 55.3 shared among such clusters, each in the continuum. Its metal has taken up no more water there, so the other levels include any that it then binds.", "cluster": {"centre": "Hf6", "centre's_charge": 1.81, "centre's_neighbours": [{"atoms": "Hf6–N5", "group": "NH(Hf), which leaves", "length_ang": 2.059, "bond_order": 0.9, "charge": -1.08, "hydrogen_bonds_accepted": 0}, {"atoms": "Hf6–O7", "group": "OH", "length_ang": 1.986, "bond_order": 0.88, "charge": -0.89, "hydrogen_bonds_accepted": 0, "angle_from_the_leaving_atom": 102}, {"atoms": "Hf6–O8", "group": "OH", "length_ang": 2.0, "bond_order": 0.86, "charge": -0.87, "hydrogen_bonds_accepted": 0, "angle_from_the_leaving_atom": 110}, {"atoms": "Hf6–O9", "group": "OH", "length_ang": 2.008, "bond_order": 0.83, "charge": -0.89, "hydrogen_bonds_accepted": 0, "angle_from_the_leaving_atom": 111}], "highest_filled_eV": -9.522, "lowest_empty_eV": 0.523}, "etchant_with_its_waters": {"molecules": "4 H₂O", "highest_filled_eV": -11.552}}, "mechanism": "hydrolysis, in which the metal's uptake of water isn't counted as a step of its own", "lowest_path_found": [{"point": "the reactants' complex", "molecules": "Hf₂H₁₅NO₁₀", "free_energy_at_25_C_kJ_per_mol": {"ωB97M-V": -180.9, "PBE0-D3(BJ)": -149.0, "r²SCAN-D4": -171.0, "LC-ωPBE-D3(BJ)": -183.4, "ωB97M-V in C-PCM": -223.9}, "energy_without_thermal_terms_by_ωB97M-V_kJ_per_mol": -235.3, "centre": "Hf6", "centre's_charge": 1.7, "centre's_neighbours": [{"atoms": "Hf6–N5", "group": "NH₂(Hf), which leaves", "length_ang": 2.282, "bond_order": 0.47, "charge": -1.0, "hydrogen_bonds_accepted": 0}, {"atoms": "Hf6–O7", "group": "OH", "length_ang": 2.014, "bond_order": 0.84, "charge": -0.87, "hydrogen_bonds_accepted": 0, "angle_from_the_leaving_atom": 95}, {"atoms": "Hf6–O8", "group": "OH₂", "length_ang": 2.281, "bond_order": 0.34, "charge": -0.73, "hydrogen_bonds_accepted": 0, "angle_from_the_leaving_atom": 79}, {"atoms": "Hf6–O9", "group": "OH", "length_ang": 2.015, "bond_order": 0.84, "charge": -0.87, "hydrogen_bonds_accepted": 0, "angle_from_the_leaving_atom": 95}, {"atoms": "Hf6–O11", "group": "OH", "length_ang": 2.037, "bond_order": 0.79, "charge": -0.89, "hydrogen_bonds_accepted": 0, "angle_from_the_leaving_atom": 158}, {"atoms": "Hf6–O12", "group": "OH₂", "length_ang": 2.27, "bond_order": 0.35, "charge": -0.74, "hydrogen_bonds_accepted": 0, "angle_from_the_leaving_atom": 81}], "imaginary_modes_counted_as_real_per_cm": ["10i"]}, {"point": "saddle 1", "what": "Between the two ends of its descents, Hf6–N5 breaks.", "unstable_mode_per_cm": "101i", "that_mode_mostly_changes": ["N5–Hf6"], "free_energy_at_25_C_kJ_per_mol": {"ωB97M-V": -112.3, "PBE0-D3(BJ)": -87.3, "r²SCAN-D4": -110.0, "LC-ωPBE-D3(BJ)": -111.5, "ωB97M-V in C-PCM": -140.1}, "energy_without_thermal_terms_by_ωB97M-V_kJ_per_mol": -179.1, "centre": "Hf6", "centre's_charge": 1.78, "centre's_neighbours": [{"atoms": "Hf6–N5", "group": "NH₂(Hf), which leaves", "length_ang": 3.354, "bond_order": 0.06, "charge": -0.98, "hydrogen_bonds_accepted": 0}, {"atoms": "Hf6–O7", "group": "OH", "length_ang": 2.019, "bond_order": 0.8, "charge": -0.9, "hydrogen_bonds_accepted": 0, "angle_from_the_leaving_atom": 64}, {"atoms": "Hf6–O8", "group": "OH", "length_ang": 2.08, "bond_order": 0.64, "charge": -0.86, "hydrogen_bonds_accepted": 1, "angle_from_the_leaving_atom": 72}, {"atoms": "Hf6–O9", "group": "OH₂", "length_ang": 2.259, "bond_order": 0.36, "charge": -0.74, "hydrogen_bonds_accepted": 0, "angle_from_the_leaving_atom": 87}, {"atoms": "Hf6–O11", "group": "OH", "length_ang": 2.014, "bond_order": 0.83, "charge": -0.88, "hydrogen_bonds_accepted": 0, "angle_from_the_leaving_atom": 86}, {"atoms": "Hf6–O12", "group": "OH", "length_ang": 2.002, "bond_order": 0.87, "charge": -0.86, "hydrogen_bonds_accepted": 0, "angle_from_the_leaving_atom": 172}]}, {"point": "the products' complex", "molecules": "HfH₉NO₅ + HfH₆O₅", "free_energy_at_25_C_kJ_per_mol": {"ωB97M-V": -206.9, "PBE0-D3(BJ)": -183.1, "r²SCAN-D4": -205.3, "LC-ωPBE-D3(BJ)": -210.9, "ωB97M-V in C-PCM": -243.7}, "energy_without_thermal_terms_by_ωB97M-V_kJ_per_mol": -272.0, "centre": "Hf6", "centre's_charge": 1.78, "centre's_neighbours": [{"atoms": "Hf6–N5", "group": "NH₃(Hf), which leaves", "length_ang": 6.402, "bond_order": 0, "charge": -0.81, "hydrogen_bonds_accepted": 0}, {"atoms": "Hf6–O7", "group": "OH", "length_ang": 2.033, "bond_order": 0.75, "charge": -0.87, "hydrogen_bonds_accepted": 1}, {"atoms": "Hf6–O9", "group": "OH", "length_ang": 2.057, "bond_order": 0.68, "charge": -0.86, "hydrogen_bonds_accepted": 1}, {"atoms": "Hf6–O11", "group": "OH", "length_ang": 2.022, "bond_order": 0.8, "charge": -0.9, "hydrogen_bonds_accepted": 0}, {"atoms": "Hf6–O12", "group": "OH₂", "length_ang": 2.248, "bond_order": 0.36, "charge": -0.73, "hydrogen_bonds_accepted": 0}, {"atoms": "Hf6–O13", "group": "OH", "length_ang": 1.959, "bond_order": 0.97, "charge": -0.82, "hydrogen_bonds_accepted": 0}]}], "barrier": {"at_25_C_kJ_per_mol": {"ωB97M-V": 68.6, "PBE0-D3(BJ)": 61.7, "r²SCAN-D4": 61.0, "LC-ωPBE-D3(BJ)": 71.9, "ωB97M-V in C-PCM": 83.8}, "range_over_the_methods_kJ_per_mol": 22.8, "that_range_as_percent_of_ωB97M-V's_barrier": 33, "by_ωB97M-V_it_runs": "from the reactants' complex to saddle 1", "its_parts_by_ωB97M-V_kJ_per_mol": {"energy_in_a_vacuum": 76.9, "the_continuum": -20.7, "zero_point_energy": 4.8, "thermal_enthalpy": -5.3, "minus_T_times_entropy": 13.0}, "the_same_rise_by_the_structures'_B3LYP-D4_kJ_per_mol": 57.3}, "rates": [{"celsius": 25, "barrier_by_ωB97M-V_kJ_per_mol": 68.6, "log10_of_the_rate_per_second_in_pure_water": {"ωB97M-V": 0.8, "PBE0-D3(BJ)": 2.0, "r²SCAN-D4": 2.1, "LC-ωPBE-D3(BJ)": 0.2, "ωB97M-V in C-PCM": -1.9}}, {"celsius": 80, "barrier_by_ωB97M-V_kJ_per_mol": 70.7, "log10_of_the_rate_per_second_in_pure_water": {"ωB97M-V": 2.4, "PBE0-D3(BJ)": 3.4, "r²SCAN-D4": 3.5, "LC-ωPBE-D3(BJ)": 1.9, "ωB97M-V in C-PCM": 0.2}}, {"celsius": 160, "barrier_by_ωB97M-V_kJ_per_mol": 73.8, "log10_of_the_rate_per_second_in_pure_water": {"ωB97M-V": 4.1, "PBE0-D3(BJ)": 4.9, "r²SCAN-D4": 5.0, "LC-ωPBE-D3(BJ)": 3.7, "ωB97M-V in C-PCM": 2.2}}], "net_reaction": {"about": "That bond's reaction with the neutral reagent, between separate molecules in the continuum with no explicit water, each at 1 mol/L but for water, which is pure. Against eight measured equilibria, ωB97M-V's net reactions are 28 kJ/mol (109%) too favourable for the four in which HF replaces a borate's OH, and 6 (47%) off on average for the rest.", "smiles": "O + [OH][Hf]([OH])([OH])[NH][Hf]([OH])([OH])[OH] >> [NH2][Hf]([OH])([OH])[OH] + [OH][Hf]([OH])([OH])[OH]", "free_energy_at_25_C_kJ_per_mol": {"ωB97M-V": -64.7, "PBE0-D3(BJ)": -59.8, "r²SCAN-D4": -63.0, "LC-ωPBE-D3(BJ)": -66.5, "CCSD(T)": -59.2, "ωB97M-V in C-PCM": -67.6}, "energy_without_thermal_terms_by_ωB97M-V_kJ_per_mol": -34.8}, "starts_in_the_search": 12257, "series": ["M(OH)₃–NHM(OH)₃, in which what changes is the element M", "Hf(OH)₃–NHHf(OH)₃ with each etchant"], "structures_ang": {"the separate cluster": ["O 2.232 0.226 0.651", "Hf 1.220 0.560 -1.059", "O 1.689 -0.784 -2.447", "O 1.539 2.410 -1.740", "N -0.755 0.407 -0.520", "Hf -1.513 -0.475 1.179", "O 0.118 -0.719 2.287", "O -2.917 0.690 1.996", "O -2.389 -2.227 0.737", "H 3.111 -0.177 0.692", "H 1.105 -1.421 -2.881", "H 1.781 2.649 -2.646", "H -1.417 0.943 -1.093", "H 0.967 -0.441 1.878", "H -2.789 1.306 2.732", "H -1.982 -2.946 0.234"], "the reactants' complex": ["O -0.181 -3.699 0.689", "Hf -0.693 -1.785 0.200", "O 0.385 -1.688 -1.544", "O -2.072 -1.522 2.072", "N -0.976 0.486 -0.106", "Hf 0.434 2.222 -0.564", "O -0.802 3.100 -1.890", "O 1.083 0.700 -2.135", "O -0.189 3.347 0.986", "O 0.689 -1.080 1.627", "O 2.176 3.154 -1.062", "O 1.774 1.056 0.849", "O -2.489 -2.257 -0.620", "H 0.604 -3.954 1.192", "H 0.870 -0.282 -1.969", "H -1.650 -1.528 2.946", "H -1.686 0.550 -0.845", "H -0.869 2.944 -2.841", "H 1.999 0.753 -2.446", "H -2.877 -2.059 2.150", "H 1.410 0.160 1.212", "H 0.220 3.415 1.859", "H -1.472 0.803 0.734", "H 3.057 2.760 -1.102", "H -3.358 -2.367 -0.215", "H 2.694 0.913 0.580", "H 1.146 -1.684 2.228", "H 0.772 -2.456 -1.985"], "saddle 1": ["O -2.238 0.703 2.698", "Hf -0.425 0.486 1.798", "O 0.472 1.978 2.822", "O 1.380 -0.471 1.321", "N -0.706 1.607 0.043", "Hf 0.768 0.077 -2.552", "O 1.835 1.538 -1.657", "O -0.878 -1.061 -1.986", "O 1.726 -1.304 -1.042", "O -1.348 -1.207 0.548", "O -0.369 1.276 -3.704", "O 1.898 -0.796 -3.956", "O -0.321 -1.196 3.476", "H -2.629 0.210 3.430", "H 1.414 2.183 2.750", "H 1.917 -0.961 1.957", "H -1.386 1.362 -0.677", "H 1.364 1.873 -0.874", "H -2.305 -1.316 0.662", "H 1.447 -2.232 -1.072", "H -1.179 -1.182 -0.459", "H 1.611 -0.995 -0.058", "H -0.560 2.616 -0.002", "H -1.191 1.035 -4.153", "H 0.531 -1.579 3.739", "H 1.706 -0.705 -4.900", "H -0.827 -1.072 4.295", "H -1.707 -0.870 -2.448"], "the products' complex": ["O -3.046 1.578 0.949", "Hf -2.056 0.219 -0.200", "O -1.443 -1.048 1.228", "O -0.745 -0.549 -1.646", "N -2.406 1.859 -1.941", "Hf 2.589 -1.030 0.832", "O 1.120 -1.762 2.030", "O -0.257 1.602 0.200", "O 2.190 0.736 -0.146", "O -3.684 -0.797 -0.865", "O 3.909 -2.365 0.082", "O 1.305 -1.799 -0.846", "O 3.732 -0.274 2.232", "H -3.187 2.524 0.821", "H -0.543 -1.295 1.537", "H -0.537 -0.125 -2.490", "H -1.724 2.621 -1.897", "H 1.229 -1.712 2.991", "H 0.690 1.274 0.068", "H -2.343 1.471 -2.887", "H 2.791 1.479 0.012", "H 0.462 -1.293 -1.178", "H -3.330 2.293 -1.869", "H 4.752 -2.514 0.533", "H -4.590 -0.567 -0.621", "H 1.097 -2.745 -0.863", "H 4.295 0.116 2.905", "H -0.270 2.104 1.028"]}, "run_times": ["search by a learned potential (OrbMol-v2) plus a model of solvation (28 atoms): 853 s on 32 vCPUs (AMD EPYC).", "convergence of saddles, with the descents to their ends, by B3LYP-D4 in C-PCM water, in PySCF, 2 runs (28 atoms): 661 to 874 s each on 16 vCPUs (AMD EPYC, Intel Xeon).", "relaxation of the lowest candidates by B3LYP-D4 in C-PCM water, in PySCF, 4 runs (28 atoms): 400 to 1,068 s each on 16 vCPUs (AMD EPYC, Intel Xeon).", "search by a learned potential (OrbMol-v2) plus a model of solvation, 7 runs (10 to 28 atoms): 53 to 1,245 s each on 16 vCPUs (AMD EPYC).", "vibrations by B3LYP-D4 in C-PCM water, in PySCF, 3 runs (28 atoms): 703 to 1,021 s each on 32 vCPUs (AMD EPYC, Intel Xeon).", "def2-TZVPD single points in PySCF, in four functionals in SMD water, and in ωB97M-V also in C-PCM and a vacuum, 6 runs (28 atoms): 568 to 1,195 s each on 8 vCPUs (AMD EPYC, Intel Xeon).", "relaxation of the lowest candidates by B3LYP-D4 in C-PCM water, in PySCF (16 atoms): 346 s on 8 vCPUs (AMD EPYC).", "vibrations by B3LYP-D4 in C-PCM water, in PySCF (16 atoms): 328 s on 16 vCPUs (AMD EPYC).", "relaxation of the lowest candidates by B3LYP-D4 in C-PCM water, in PySCF, 5 runs (3 to 12 atoms): 17 to 279 s each on 4 vCPUs (AMD EPYC).", "vibrations by B3LYP-D4 in C-PCM water, in PySCF, 5 runs (3 to 12 atoms): 7 to 259 s each on 4 vCPUs (AMD EPYC, Intel Xeon).", "search by a learned potential (OrbMol-v2) plus a model of solvation, 3 runs (3 to 10 atoms): 10 to 290 s each on 4 vCPUs (AMD EPYC).", "def2-TZVPD single points in PySCF, in four functionals in SMD water, and in ωB97M-V also in C-PCM and a vacuum, 6 runs (3 to 16 atoms): 18 to 563 s each on 4 vCPUs (AMD EPYC)."]}